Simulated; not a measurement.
{"formula": "K3NaCu2F9", "space_group": "P-3m1", "property": "relaxed structure and formation energy", "method": {"name": "r²SCAN", "program": "dft", "known_error": "On oxides and halides in our tests, it missed measured formation enthalpies by 0.07 eV per atom and volumes by 1% on average. Its competing phases and elements may have used any of our builds. Put on one zero, their energies agreed within 0.13 meV per atom in nine of ten, but about one magnetic run in fifty ended in another state."}, "notes": ["A learned potential took the relaxation's first steps, and DFT finished it. No distortion of lower symmetry was looked for, except any that an order of spins or orbitals brings, so the crystal may be unstable against one.", "The hull is built from a list of measured and predicted phases of these elements, in the same method. Most of those were relaxed by a learned potential and then loosely by DFT, which in a few left the potential's cell as it was.", "In our tests the cohesive energies of 22 transition metals missed by 0.4 eV per atom on average, and a compound carries its elements' errors in proportion.", "A label such as K1 counts that element's sites, in the structure's order.", "The formation energy is relative to bcc K, bcc Na, fcc Cu and F₂ molecules.", "Our list of phases has no other structure of this formula, so none was compared.", "Its gap is called direct or indirect in the zone of the magnetic cell, which is twice as large as the crystal's primitive cell and folds its bands.", "r²SCAN can choose the wrong magnetic order, or give one to a crystal that really has none."], "caution": "Some of these results are doubtful; see the notes after them.", "values": {"formation_energy_eV_per_atom": -2.521, "energy_above_hull_meV_per_atom": 21, "cohesive_energy_eV_per_atom": 3.81, "band_gap_eV": 0.62, "gap_is_direct": false, "least_direct_gap_eV": 0.67, "density_g_per_cm3": 3.64, "volume_Å3_per_atom": 13.35, "magnetic_order": "antiferromagnetic", "kind_of_order_is_decided_in_this_method": true, "net_moment_μB_per_formula_unit": 0.0, "dimensions_of_bonding": 3, "is_polar": false, "nearest_neighbours_Å": {"Cu–F": 1.9, "Na–F": 2.19, "K–F": 2.81}, "neighbours": {"K1": "12 F (6 at 2.81 and 6 at 2.86 Å) [KF₁₂ cuboctahedron]", "K2": "12 F (6 at 2.87, 3 at 2.88 and 3 at 2.95 Å) [KF₁₂ cuboctahedron]", "Na": "6 F at 2.19 Å [NaF₆ octahedron, angles 87 to 93°]", "Cu": "6 F (3 at 1.90 and 3 at 1.99 Å) [CuF₆ octahedron]", "F1": "2 Cu at 1.99 Å (180° apart) and 4 K (2 at 2.86 and 2 at 2.95 Å)", "F2": "1 Cu at 1.90 Å, 1 Na at 2.19 Å and 4 K (1 at 2.81, 2 at 2.87 and 1 at 2.88 Å)"}, "shortest_distances_of_other_pairs_Å": {"K–Na": 3.48, "K–Cu": 3.49, "K–K": 3.95, "Cu–Cu": 3.99}, "lowest_mixture_of_other_formulas": [{"formula": "K4NaCu3F12", "space_group": "Im-3m", "share_of_atoms": 0.667, "formation_energy_eV_per_atom": -2.511, "structure_is_from": "Alexandria"}, {"formula": "K2NaCuF6", "space_group": "Fm-3m", "share_of_atoms": 0.333, "formation_energy_eV_per_atom": -2.602, "structure_is_from": "the Materials Project"}], "energy_above_that_mixture_meV_per_atom": 21}, "structure": {"cell": {"a": 5.72, "c": 7.068}, "sites": [["K", "1a", 0, 0, 0], ["K", "2d", "1/3", "2/3", 0.3464], ["Na", "1b", 0, 0, 0.5], ["Cu", "2d", "1/3", "2/3", 0.8418], ["F", "3e", 0.5, 0, 0], ["F", "6i", 0.1757, 0.8243, 0.688]], "relaxed_in": "r²SCAN", "before_relaxation": {"source": "a calculated one from the Alexandria database", "space_group": "P-3m1", "cell": {"a": 5.848, "c": 7.211}, "sites": [["K", "1a", 0, 0, 0], ["K", "2d", "1/3", "2/3", 0.3416], ["Na", "1b", 0, 0, 0.5], ["Cu", "2d", "1/3", "2/3", 0.8395], ["F", "3e", 0.5, 0, 0], ["F", "6i", 0.1763, 0.8237, 0.6867]]}}, "notes_on_the_results": {"notes": ["Through its 6 F, Na shares corners with 6 Cu. Through its 6 F, Cu shares corners with 3 Na and 3 Cu (Cu–F–Cu 180°). That count leaves out K.", "In its magnetic order, a distortion strains the crystal by up to 1.9% and shifts atoms by up to 0.04 Å, which is averaged out in the structure that is given. Before that averaging, Cu has 6 F (2 at 1.87, 3 at 1.97 and 1 at 2.04 Å).", "Without a U, the gap in r²SCAN of a compound with moments on an open d shell can be several times too narrow."]}, "run_times": {"relaxation_and_ground_state": ["The learned potential PET-MAD, first guess at the structure, which DFT may not use (15 atoms): 13 s on 4 vCPUs (AMD EPYC).", "r²SCAN single point, 10 runs (15 atoms): from 9 s (100 k-points, light settings) to 37 s (72 k-points, spin-polarised, light settings) on 4 vCPUs (Intel Xeon), summing to 3.6 min.", "r²SCAN single point, 12 runs (spin-polarised): from 12 s (30 atoms, 50 k-points, light settings) to 30 s (30 atoms, 96 k-points) on 16 vCPUs (Intel Xeon), summing to 4.0 min.", "r²SCAN relaxation, 5 runs (spin-polarised): from 26 s (15 atoms, 240 k-points, 2 steps) to 47 s (30 atoms, 48 k-points, 6 steps) on 16 vCPUs (Intel Xeon), summing to 3.0 min.", "r²SCAN single point with band energies, 2 runs (30 atoms, 96 k-points, spin-polarised): 68 s (bands at 52 k-points) and 1.7 min (bands at 118 k-points) on 16 vCPUs (Intel Xeon).", "Together these used 2.9 vCPU-hours."]}}